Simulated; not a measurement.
{"formula": "TiPd", "space_group": "Pmma", "property": "relaxed structure and ground state", "method": {"name": "B3LYP", "program": "dft", "in_general": "The crystal is relaxed with density functional theory in a plane-wave PAW code, using B3LYP, a hybrid functional that was fitted to molecules, with a fifth of exact exchange, with spin. DFT starts from a learned potential's guess (PET-MAD or PET-OMat) where that lies near the starting structure, and from the starting structure too where the guess goes far. A few collinear magnetic orders are tried wherever a moment survives, and the relaxation keeps the starting symmetry unless such an order lowers it. All this is at 0 K, for perfectly ordered crystals, without zero-point energy, spin–orbit coupling, a Hubbard U or long-range dispersion forces. Here r²SCAN relaxes each crystal first and searches its magnetic orders. B3LYP then relaxes it again on a coarser k-mesh, and its energy is corrected to the usual mesh by the change that r²SCAN shows between the two. In HSE06, where we tested it, that leaves an error of about 2 meV per atom in an insulator, and up to 20 in a metal. Where both functionals give a crystal no moments and a gap of over 0.15 eV, and r²SCAN shows that the coarser mesh displaces its structure, that is corrected in the same way."}, "notes": ["B3LYP began from r²SCAN's result, and ran on a coarser k-mesh. Its energy is corrected to the usual mesh by the change that r²SCAN shows between the two, which in a metal leaves it uncertain by 5 to 20 meV per atom."], "caution": "Some of these results are doubtful; see the notes after them.", "values": {"volume_Å3_per_atom": 16.12, "density_g_per_cm3": 7.95, "band_gap_eV": 0.0, "magnetic_order": "antiferromagnetic", "net_spin_moment_μB_per_formula_unit": 0.0, "largest_atomic_spin_moment_μB": 0.86}, "structure": {"cell": {"a": 4.563, "b": 2.871, "c": 4.921}, "sites": [["Ti", "2e", 0.25, 0, 0.1918], ["Pd", "2f", 0.25, 0.5, 0.6827]], "relaxed_in": "B3LYP", "starting_structure": "a calculated one from the Materials Project", "before_relaxation": {"space_group": "Pmma", "cell": {"a": 4.57, "b": 2.775, "c": 4.876}, "sites": [["Ti", "2e", 0.25, 0, 0.2025], ["Pd", "2f", 0.25, 0.5, 0.6866]]}}, "notes_on_the_results": {"notes": ["Relaxed TiPd: space group Pmma, 4 atoms in the primitive cell, 16.12 Å³ per atom, 7.95 g/cm³", "Neighbours: Ti has 8 Pd (4 at 2.77, 2 at 2.81 and 2 at 2.89 Å) and 4 Ti (2 at 2.87 and 2 at 2.96 Å) [anticuboctahedron]. Pd has 8 Ti (4 at 2.77, 2 at 2.81 and 2 at 2.89 Å) and 4 Pd (2 at 2.87 and 2 at 2.90 Å) [anticuboctahedron].", "Formation energy: −0.587 eV per atom, from hcp Ti (space group P6_3/mmc) and fcc Pd (space group Fm-3m, ferromagnetic in the lowest state that our search found in B3LYP, unlike the real metal).", "Magnetism: undecided, since B3LYP can't rank its best parallel and opposed orders. The results here are for the one that is antiferromagnetic, with no net moment. Spins are parallel out to 2.96 Å, and opposed in all of the Ti–Ti pairs at 3.80 Å and in none at 4.12 Å. The spins form (001) layers 1.9 to 3.0 Å apart, two up and two down. The moments within atomic spheres, whose radii are about 0.4 of each atom's shortest bond and so grow with it, are Ti ±0.86, Pd ±0.04 μB. r²SCAN searched the magnetic orders from 14 collinear starts, and its best with opposed spins was then relaxed in B3LYP too. In B3LYP that lies within 0.1 meV per Ti of parallel spins, give or take 40 on these k-meshes, which is too little to rank them. The order that can't be ranked against this one has a net moment. In r²SCAN itself, the best order with opposed spins lies 1.5 meV per Ti below parallel spins.", "The d or f electrons can settle in several states. Started with a U on them, they end 14 meV per atom lower than from the usual start, before B3LYP moves any atom, and that state is given. The U itself isn't in the result. In a metal so small a difference may come from the coarse k-mesh, so the other state may be the lower. In a magnetic alloy or element, B3LYP has several states of the d orbitals, and one of lower symmetry may lie below this one. In our tests in HSE06 one did in four of eight such metals, by 0.04 to 0.21 eV per atom. Opposed spins can themselves lower the symmetry and reach such a state, so the difference between the two orders may be off by as much.", "r²SCAN had relaxed the crystal to 15.53 Å³ per atom.", "Band gap (B3LYP): none, so it is a metal."], "on_the_method": {"caveats": ["The U itself isn't in the result. In a metal so small a difference may come from the coarse k-mesh, so the other state may be the lower. In a magnetic alloy or element, B3LYP has several states of the d orbitals, and one of lower symmetry may lie below this one. In our tests in HSE06 one did in four of eight such metals, by 0.04 to 0.21 eV per atom. Opposed spins can themselves lower the symmetry and reach such a state, so the difference between the two orders may be off by as much."]}}, "run_times": {"this_calculation": ["r²SCAN single point, 18 runs: from 6 s (4 atoms, 480 k-points, light settings) to 56 s (16 atoms, 128 k-points, spin-polarised, light settings) on 4 vCPUs, summing to 4.0 min.", "r²SCAN single point, 7 runs (spin-polarised): from 5 s (8 atoms, 240 k-points, light settings) to 47 s (4 atoms, 3,300 k-points) on 16 vCPUs, summing to 2.2 min.", "r²SCAN single point, 2 runs (8 atoms, spin-polarised): 3 s (240 k-points, light settings) and 4 s (1,760 k-points) on one H100 GPU.", "r²SCAN relaxation, 6 runs: from 10 s (4 atoms, 600 k-points, spin-polarised, 9 steps) to 25 s (4 atoms, 3,366 k-points, spin-polarised, 5 steps) on 16 vCPUs, summing to 1.8 min.", "r²SCAN relaxation, 3 runs (7 steps): from 10 s (4 atoms, 600 k-points) to 43 s (8 atoms, 300 k-points, spin-polarised) on 4 vCPUs, summing to 84 s.", "r²SCAN relaxation (4 atoms, 3,520 k-points, spin-polarised, 6 steps): 6 s on one H100 GPU.", "r²SCAN single point (8 atoms, 256 k-points, spin-polarised, light settings): 31 s on 4 vCPUs (AMD EPYC 9R45).", "B3LYP single point, 7 runs: from 1.9 min (4 atoms, 432 k-points) to 81 min (8 atoms, 216 k-points, spin-polarised) on 16 vCPUs, summing to 2.6 h.", "B3LYP relaxation, 3 runs: from 5.0 min (4 atoms, 432 k-points, 6 steps) to 50 min (8 atoms, 216 k-points, spin-polarised, 5 steps) on 16 vCPUs, summing to 69 min.", "Together these used 62 vCPU-hours and 12 s of an H100."]}}